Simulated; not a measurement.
{"formula": "KBaYSi2O7", "space_group": "P2_1/c", "property": "point defect", "of": {"defect": "F on O's site", "site": ["O", "4e", 0.2639, 0.5395, 0.6271]}, "method": {"name": "HSE06 supercell at one k-point, with the atoms held where r²SCAN left them after a search in PBEsol, and corrected for its size", "program": "VASP 6.6.1, with our DFT code for the band gap and the permittivities, and pydefect 0.10.1 for the correction"}, "notes": ["Only the nearest neighbours are listed, so longer bonds may be left out.", "The remaining notes are on the crystal's structure and ground state.", "The gap in r²SCAN is typically 20 to 30% too narrow, by our tests."], "caution": "Some of these results are doubtful; see the notes after them.", "structure": {"cell": {"a": 9.78, "b": 5.729, "c": 14.237, "beta": 117.01}, "sites": [["K", "4e", 0.0041, 0.2347, 0.1351], ["Ba", "4e", 0.4648, 0.2309, 0.328], ["Y", "4e", 0.2612, 0.2406, 0.5218], ["Si", "4e", 0.171, 0.7447, 0.1464], ["Si", "4e", 0.3265, 0.7287, 0.3786], ["O", "4e", 0.0088, 0.2404, 0.4361], ["O", "4e", 0.1777, 0.7029, 0.7638], ["O", "4e", 0.2577, 0.0013, 0.6513], ["O", "4e", 0.2639, 0.5395, 0.6271], ["O", "4e", 0.2998, 0.0347, 0.9083], ["O", "4e", 0.3239, 0.5807, 0.9612], ["O", "4e", 0.4798, 0.7431, 0.3613]], "relaxed_in": "r²SCAN", "starting_structure": "a measured one from the Crystallography Open Database"}, "values": {"host_band_gap_eV": 6.49, "stable_charges": [1, -1], "transition_levels": [{"charges": "+1/-1", "above_valence_band_eV": 5.31, "below_conduction_band_eV": 1.18}]}, "ground_state": {"method": "r²SCAN", "program": "our DFT code", "energy_above_hull_meV_per_atom": 0, "magnetic_order": "none"}, "notes_on_the_results": {"notes": ["Charges from +1 to −1 were calculated, in a supercell of 96 atoms whose images lie 11.3 Å apart. There, at one mean-value k-point, away from Γ, VASP relaxed 13 defect structures with PBEsol, and then, with r²SCAN, the best at each charge that the defect held. A relaxation stops, often at its first step in the second functional, once it is predicted to gain under 4 meV more in the first or 8 meV in the second, and that gain is counted. One that runs out of steps may have up to 50 meV left. The size correction (after Kumagai and Oba) uses a static permittivity of 9.0 to 11.9 by axis. Of three sites it is on the one that is lowest at a charge of +1, by 0.07 and 0.83 eV in PBEsol. Its other charges were started only there, and on another site its levels may differ. Of the seven sites that O has, only three were calculated.", "VASP then ran HSE06 on three of the defect's structures and on the perfect cell, with the atoms held. Those are the states that were stable in r²SCAN or might become so, and the hybrid hasn't tested any other charge. The valence-band top is the perfect cell's highest level, moved by r²SCAN's step from its k-point to the true top, and the gap of 6.5 eV is HSE06's by our DFT code.", "As the Fermi level rises through the gap, the defect's charge goes from +1 to −1. (+1/−1) lies 5.31 eV above the valence-band top and 1.18 eV below the conduction-band bottom. It takes more than one electron at once (negative U), and there the charge 0 lies 0.32 eV higher.", "Counting from the valence-band top, the study from r²SCAN's energies, in the same gap, has (+1/−1) at 5.27 eV.", "At a charge of +1, it has 1 Si at 1.70 Å and 1 Y at 2.46 Å, where O had 1 Si at 1.63 Å and 1 Y at 2.27 Å. At a charge of −1, it has 1 Y at 2.16 Å, 2 Ba at 2.60 to 2.76 Å and 1 O at 2.61 Å, where O had 1 Si at 1.63 Å, 1 Y at 2.27 Å and 1 Ba at 2.76 Å (of which 1 Si is now 2.99 Å away), and lies 0.4 Å off the site, and one Si atom has moved 1.0 Å away from the defect's site.", "HSE06 often makes so wide a gap too narrow, by a few tenths of an eV or, in the widest, by over 2 eV, so levels may lie further from one edge or both than is given, and one just inside the true gap may be missed."], "on_the_method": {"known_error": "Twenty donors' levels were 0.13 eV from measured ones on average, but the eight deeper than 0.1 eV were 0.3 off and the worst 1.2."}}, "run_times": {"this_property": ["Our DFT code, r²SCAN single point (48 atoms, 18 k-points): 10 s on 16 vCPUs (AMD EPYC).", "Our DFT code, HSE06 single point (48 atoms, 8 k-points): 2.5 min on 32 vCPUs (AMD EPYC).", "Our DFT code, r²SCAN single point with band energies (48 atoms, 30 k-points, bands at 4 k-points): 16 s on 16 vCPUs (AMD EPYC).", "Our DFT code, r²SCAN DFPT Γ-point phonons, permittivity and Born charges with their ground state (48 atoms, 18 k-points, further k-points of its own for the field's response): 2.6 min on 16 vCPUs (AMD EPYC).", "pydefect, finite-size charge corrections, 14 runs: 2 to 3 s each on 4 vCPUs, summing to 31 s.", "Its runs, timed or not, include those on the perfect crystal, and the semilocal search for the defect's structures."]}}